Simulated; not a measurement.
{"formula": "Fr4USe4", "space_group": "I-42m", "property": "relaxed structure and formation energy", "method": {"name": "r²SCAN+rVV10", "program": "dft", "known_error": "On compounds of Pa to Cm in our tests, with or without rVV10, it missed over 50 measured formation enthalpies by 0.07 to 0.08 eV per atom and 147 volumes by 2.2% on average."}, "notes": ["DFT took every step of the relaxation. No distortion of lower symmetry was looked for, except any that an order of spins or orbitals brings, so the crystal may be unstable against one.", "The values with spin–orbit coupling rest on a further run, with no atom moved and the spins started along c. All the others leave it out. With Pa to Cm we haven't tested the coupling's effect on the formation energy against measurement, and it can differ much between functionals and between programs.", "The hull is built from a list of measured and predicted phases of these elements, in the same method. Most of those were relaxed by a learned potential and then loosely by DFT, which in a few left the potential's cell as it was.", "Our list of phases has no other structure of this formula, so none was compared.", "Nearly all the compounds of Fr from which the hull is built are copies of like elements' compounds, so a missing competing phase is likelier than usual.", "A partly filled 5f shell has several states in r²SCAN, and a calculation can end in one that is up to 0.1 eV per atom above the lowest, with another gap and another ranking of the magnetic orders.", "The moments on uranium are the spins alone, without the orbital moment, which opposes the spin and is usually as large or larger. The real moments on uranium, and their order, may be quite different, or they may vanish.", "Francium and uranium have no stable isotopes, so this crystal is radioactive.", "With spin–orbit coupling a gap in r²SCAN+rVV10 is usually too narrow, so it needn't be nearer the real one than the gap without.", "r²SCAN+rVV10 can choose the wrong magnetic order, or give one to a crystal that really has none."], "caution": "Some of these results are doubtful; see the notes after them.", "values": {"formation_energy_eV_per_atom": -1.348, "energy_above_hull_meV_per_atom": 48, "band_gap_eV": 0.95, "gap_is_direct": false, "least_direct_gap_eV": 0.96, "density_g_per_cm3": 5.84, "volume_Å3_per_atom": 45.7, "magnetic_order": "ferromagnetic", "kind_of_order_is_decided_in_this_method": false, "net_moment_μB_per_formula_unit": 2.0, "formation_energy_with_spin_orbit_eV_per_atom": -1.355, "band_gap_with_spin_orbit_eV": 0.8, "dimensions_of_bonding": 3, "is_polar": false, "nearest_neighbours_Å": {"U–Se": 2.69, "Fr–Se": 3.67}, "neighbours": {"Fr": "6 Se at 3.67 to 3.91 Å and 1 U at 3.86 Å [FrSe₆ octahedron, angles 67 to 111°]", "U": "4 Se at 2.69 Å [USe₄ tetrahedron]", "Se": "1 U at 2.69 Å and 6 Fr at 3.67 to 3.91 Å"}, "lowest_mixture_of_other_formulas": [{"formula": "Fr2USe3", "space_group": "Cmcm", "share_of_atoms": 0.667, "formation_energy_eV_per_atom": -1.477, "structure_is_by_analogy": true}, {"formula": "Fr2Se", "space_group": "Pnma", "share_of_atoms": 0.333, "formation_energy_eV_per_atom": -1.234, "structure_is_by_analogy": true}], "energy_above_that_mixture_meV_per_atom": 48}, "structure": {"cell": {"a": 7.451, "c": 14.818}, "sites": [["Fr", "8i", 0.1953, 0.1953, 0.3559], ["U", "2a", 0, 0, 0], ["Se", "8i", 0.205, 0.205, 0.1081]], "relaxed_in": "r²SCAN+rVV10", "before_relaxation": {"source": "a guess, made by putting other elements into another crystal's structure, with its cell estimated from like compounds, by learned potentials and a fit to DFT's volumes", "space_group": "I-42m", "cell": {"a": 7.566, "c": 14.885}, "sites": [["Fr", "8i", 0.1934, 0.1934, 0.357], ["U", "2a", 0, 0, 0], ["Se", "8i", 0.206, 0.206, 0.1089]]}}, "notes_on_the_results": {"notes": ["The formation energy is relative to bcc Fr (a calculated form, as the solid has never been made), α-U and trigonal Se.", "The relaxed crystal is itself among the listed phases, one built by analogy with a form of Cs₄USe₄.", "The magnetic order is undecided, since the lowest states are too close to rank with confidence.", "The band gap is indirect, from a point near k = (0.1, 0.05, 1) to the zone-boundary point k = (0.5, 0.5, 0). Both edges of the gap belong to the majority spin. The least direct gap within one spin lies at a point near k = (0.41, 0, 0.01). r²SCAN puts the filled 5f levels of uranium too high and the empty ones too low, so the real gap may be much wider than r²SCAN's. Here k is in the reciprocal axes of the conventional cell."]}, "run_times": {"relaxation_and_ground_state": ["r²SCAN+rVV10 single point, 6 runs (9 atoms): from 52 s (147 k-points, light settings) to 2.7 min (3×3×3 k-mesh, spin-polarised) on 4 vCPUs (Intel Xeon), summing to 11 min.", "r²SCAN+rVV10 single point, 7 runs (spin-polarised): from 31 s (9 atoms, 147 k-points, light settings) to 4.3 min (18 atoms, 64 k-points, light settings) on 16 vCPUs (Intel Xeon), summing to 14 min.", "r²SCAN+rVV10 relaxation, 7 runs (spin-polarised): from 1.8 min (9 atoms, 245 k-points, 2 steps) to 8.2 min (18 atoms, 36 k-points, 5 steps) on 16 vCPUs (Intel Xeon), summing to 34 min.", "r²SCAN+rVV10 single point with band energies, 3 runs (9 atoms, spin-polarised): from 62 s (32 k-points, bands at 17 k-points) to 3.0 min (96 k-points, bands at 72 k-points) on 16 vCPUs (Intel Xeon), summing to 6.2 min.", "r²SCAN+rVV10+SOC single point with band energies, 2 runs (9 atoms, 32 k-points): 2.5 min (bands at 17 k-points) and 14 min (with a search for the band edges over many further k-points) on 16 vCPUs.", "Together these used 19 vCPU-hours."]}}